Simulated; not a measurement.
{"formula": "AgMn2Se4", "space_group": "Fd-3m", "property": "magnetic moments under pressure", "method": {"name": "r²SCAN, from cells of slightly less and more volume with the shape and atoms relaxed, at 0 K", "program": "dft", "known_error": "In our tests of r²SCAN on three strongly magnetic metals, the net moment's fall with pressure was within 12% of the measured one in two of them, but three times too small in YFe₂, and in 29 crystals whose d ln m/d ln V was 1 or more, another meta-GGA found no magnetic order in half, and typically differed by a factor of two in the rest."}, "notes": ["The remaining notes are on the crystal's structure and ground state.", "Without a U, r²SCAN can turn an insulating sulfide or selenide with moments into a metal, as r²SCAN did GaV₄S₈ in our tests, though most such metals had no gap in HSE06 either.", "r²SCAN can give a metal moments that are too large, or that the real one lacks, and can choose the wrong order."], "caution": "The crystal's structure or ground state is in some doubt; see the notes after the results.", "structure": {"origin_choice": 2, "cell": {"a": 10.754}, "sites": [["Ag", "8a", 0.125, 0.125, 0.125], ["Mn", "16d", 0.5, 0.5, 0.5], ["Se", "32e", 0.2629, 0.2629, 0.2629]], "relaxed_in": "r²SCAN", "starting_structure": "a calculated one, made by putting other elements into a structure from the Materials Project or the Crystallography Open Database and relaxing it with the learned potential PET-OMat"}, "values": {"log_moment_slope_with_log_volume": 0.72, "hydrostatic_bulk_modulus_GPa": 64.9}, "ground_state": {"method": "r²SCAN", "program": "dft", "energy_above_hull_meV_per_atom": 0, "magnetic_order": "ferromagnetic"}, "notes_on_the_results": {"notes": ["With 2% less and more volume (steps of 0.02 in ln V), and the shape and atoms relaxed, in the same magnetic order, the pressure changes by +1.36 and −1.23 GPa, which is a bulk modulus of 64.9 GPa.", "The integral of the spin density's size, which is 1.29 μB per atom, changes by −1.44% when squeezed and by +1.44% when stretched, so d ln m/d ln V is 0.72. The net moment doesn't change.", "The remaining notes are on the crystal's structure and ground state.", "The Mn ions lie on a symmetry axis and, by a rough count from the net moment, may have their d level partly filled, and no run started from a Jahn–Teller distortion that alternates from ion to ion. So r²SCAN could have missed a gap that needs such a distortion, or an order of the orbitals or charges."]}, "run_times": {"this_property": ["r²SCAN relaxation in a fixed cell, 3 runs (14 atoms, 7×7×7 k-mesh, spin-polarised): from 8 s (1 step) to 34 s (3 steps) on 16 vCPUs (AMD EPYC), summing to 57 s."]}}